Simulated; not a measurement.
{"formula": "ScZrTiAl", "space_group": "P4/nmm", "property": "Bader charges", "method": {"name": "r²SCAN, with Bader's analysis of the density", "program": "our DFT code", "known_error": "In our tests on over 100 crystals, our DFT code's and VASP's mean charges of an element differed by 0.01 e in the median, and by about 0.3 e at most, in perchlorates, where our DFT code's match a calculation with all the electrons."}, "notes": ["A Bader charge is not an oxidation state: in a salt it's usually smaller, and in an alloy it also counts how the atoms share the space.", "Our own script averages the atoms' charges, and gives any maximum of the density on a bond between two like atoms of a non-metal or metalloid to those atoms.", "Electrons between the atoms, as in an electride, count as an atom's unless the density has a maximum there."], "values": {"mean_charges_e": {"Sc": 1.01, "Zr": -0.2, "Ti": 0.58, "Al": -1.39}, "mean_basin_volumes_Å3": {"Sc": 14.5, "Zr": 23.9, "Ti": 14.8, "Al": 25.5}}, "structure": {"origin_choice": 2, "cell": {"a": 4.194, "c": 8.943}, "sites": [["Sc", "2a", 0.75, 0.25, 0], ["Zr", "2c", 0.25, 0.25, 0.2653], ["Ti", "2b", 0.75, 0.25, 0.5], ["Al", "2c", 0.25, 0.25, 0.7298]], "relaxed_in": "r²SCAN", "starting_structure": "a calculated one from the Alexandria database"}, "ground_state": {"method": "r²SCAN", "program": "our DFT code", "energy_above_hull_meV_per_atom": 72, "magnetic_order": "none"}, "run_times": {"this_property": ["Our DFT code, r²SCAN single point with Bader charges (8 atoms, 576 k-points): 23 s on 4 vCPUs (AMD EPYC)."]}}